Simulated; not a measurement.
{"title": "Electromigration barriers: the Zr adatom on Al3Zr(112)", "crystal": {"formula": "Al3Zr", "structure": "D023", "space group": "I4/mmm (139)", "r²SCAN conventional cell's edges in Å, and its angles": [4.002, 4.002, 17.224, 90.0, 90.0, 90.0]}, "face": "An ideal cut, bare and relaxed, with no search for a reconstruction or segregation. It has Al outermost. Of this plane's 4 ideal cuts it's the lowest in r²SCAN, at the exact composition. Of the 5 densest lattice planes that were compared, this has the lowest r²SCAN surface energy, as the mean of a cut's two sides. Those cuts are all between whole layers. A face with only part of its top layer wasn't among them, and can be lower.", "method": "Plane-wave PAW DFT, in a periodic slab of 60 atoms, 9.2 Å thick, with its lowest layers held, about 15 Å of vacuum and a dipole correction, at the perfect crystal's lattice at 0 K, with no spin–orbit coupling or zero-point energy. The learned potential PET-MAD proposed the starting structures, and gives none of the values. Structures and vibrations are r²SCAN's, without spin, with 0.25 eV of Gaussian smearing and k-points about 0.20 Å⁻¹ apart. Energies are single points on an interpolated mesh that is twice as fine, extrapolated from 0.15 eV of smearing to none, each with a search for lower electronic and magnetic states at 0.29 Å⁻¹. PBEsol and RPBE take those structures, scaled to their own volumes of the crystal. The smooth cutoff's middle is 360 eV in r²SCAN and 360 eV in the others.", "lab_check": "This method missed its lab check. The main method differed from 11 measured barriers of a metal's own adatom, on faces of Al, Cu, Ir, Rh and W, by 22% on average (9 too high), and gave no value for 1 more. Our limit for passing is 20%. Vacancies, formation energies and compounds' faces are unchecked.", "our_tests": "In r²SCAN, on pure metals, larger slabs moved 47 defects' easiest barriers on average by 5% of their mean size (0.29 eV at most, and 8 by over 10%), their formation energies by 10% (0.22 eV, and 22), and 39 activation energies by 4% (0.28 eV, and 7). Denser k-points moved barriers and activation energies by under 1% on average, and δD's prefactor by up to twofold. Compounds' faces weren't tested so. A search can miss a lower form or route. ", "about": "As this defect travels it carries 1 Zr atom with it. A migration barrier is the highest saddle of the lowest route found on which the defect advances without end, over the lowest form that has the same atoms, which needn't lie on that route. How much it carries depends on its number too, so the activation energy adds its formation energy, with atoms taken from or given to the bulk. That is an effective energy at 300 °C, with the chemical potentials that the bulk's single defects set at the exact composition. δD is its number per area in equilibrium, with its vibrations' entropy, times its diffusion coefficient and an atom's volume, on a terrace with no steps or thermal expansion. Neither δD nor the activation energy is given where it forms for under 0.15 eV in this slab, since a face with so cheap a defect wouldn't stay as it was cut. Rates are from classical harmonic transition-state theory, with the forms in equilibrium with each other, and are poor for barriers under about 0.15 eV. All methods use r²SCAN's vibrations of all the free atoms, in which any mode under 0.9 THz counts as that, but for a saddle's unstable one. Diffusion is that of a walk on the listed hops. A hop with no prefactor of its own takes that of r²SCAN's limiting one, and a form with no vibrations of its own takes the entropy of r²SCAN's lowest. The walk's count of parallel paths can be threefold off. The temperatures stand for a working chip, an accelerated test and the hottest step in making its wiring, at zero pressure. The current's force isn't calculated here. Lengths are in Å, volumes in Å³, charges in e and moments in μB. Bader charges are rough, and are left out where the program found their basins unstable.", "search": {"about": "The potential tried the extra atom's hops, alone and in exchange with a neighbour. The defect could have at most two further misplaced atoms or empty sites, within about 5 Å, and no deeper than 1.6 Å. It sought no saddle over 7 eV. r²SCAN screened the likely hops by single points, and refined the lowest routes by climbing-image elastic bands.", "on the potential": {"forms": 27, "elastic bands": 410}, "in r²SCAN": {"single points": 37, "relaxations": 9, "elastic bands": 14}}, "supercell": [[5.6591, -9.0651, 0.0], [5.6591, 9.0651, 0.0], [0.0, 0.0, 24.0]], "top layers of the clean face, in r²SCAN": {"Al": {"mean Bader charge": -0.24}, "Zr": {"mean Bader charge": 0.92}}, "forms, with energies over each method's lowest": [{"form": 1, "energy, eV": {"r²SCAN": 0.0, "PBEsol": 0.0, "RPBE": 0.0}, "in r²SCAN": {"parts": [{"part": "Zr adatom", "height over the top": 0.72, "straight beneath": "no atom", "neighbours": {"Al": "1 at 2.69, 2 at 2.79, 2 at 2.87"}, "Bader charge": 0.67}], "structure": {"elements, in order": "Al18Zr6Al28Zr9", "positions": [[4.2444, 3.0913, 6.5], [7.0739, -5.9738, 6.5], [5.6591, -8.4691, 7.1694], [9.9035, -1.8829, 7.8441], [7.0739, -1.8829, 7.8441], [5.6591, -4.3618, 8.5188], [1.4148, 2.208, 9.1882], [4.2444, 2.208, 9.1882], [8.4887, -0.2872, 9.8576], [4.2444, -5.9738, 6.5], [7.0739, 3.0913, 6.5], [5.6591, 0.596, 7.1694], [4.2444, -1.8829, 7.8441], [1.4148, -1.8829, 7.8441], [5.6591, 4.7033, 8.5188], [7.0739, 2.208, 9.1882], [9.9035, 2.208, 9.1882], [2.8296, -0.2872, 9.8576], [2.8296, 0.7068, 7.2058], [8.4887, -4.4726, 8.4824], [5.6591, -0.1764, 9.894], [8.4887, 0.7068, 7.2058], [2.8296, -4.4726, 8.4824], [5.6591, 8.8887, 9.894], [7.0812, -2.7559, 10.5081], [4.234, 6.3024, 10.5156], [2.8211, 3.8345, 11.2192], [4.2335, 1.3027, 11.909], [1.403, 1.2964, 11.9373], [5.6593, -1.1394, 12.5437], [4.2357, 5.4436, 13.1797], [7.0594, -3.6154, 13.1306], [5.6592, -6.3011, 14.1087], [1.3856, 0.3985, 14.7859], [4.1994, 0.3956, 14.7637], [8.5053, -2.0892, 15.3825], [7.0515, -4.4496, 15.6463], [4.233, 4.5433, 15.7609], [7.0844, 6.3024, 10.5156], [4.2372, -2.756, 10.508], [8.4974, 3.8347, 11.2193], [9.9155, 1.2965, 11.9372], [7.085, 1.3026, 11.909], [5.6594, 7.9305, 12.5527], [4.2591, -3.6153, 13.1308], [7.083, 5.4436, 13.1797], [5.6592, 2.9747, 13.8346], [7.1192, 0.3957, 14.764], [9.933, 0.3985, 14.7863], [2.8135, -2.0891, 15.3823], [7.0855, 4.5433, 15.7609], [4.2673, -4.4496, 15.6465], [5.6592, -5.3942, 11.1747], [8.4812, -1.0546, 12.604], [2.836, 2.7825, 13.8952], [5.6595, -1.9898, 15.1936], [5.6592, 3.6774, 11.144], [2.8374, -1.0547, 12.6038], [8.4824, 2.7826, 13.8952], [5.6595, 7.0473, 15.1856], [5.6591, 2.1361, 16.3854]]}}}, {"form": 2, "energy, eV": {"r²SCAN": 0.43, "PBEsol": 0.37, "RPBE": 0.34}, "in r²SCAN": {"parts": [{"part": "Zr on Al's site", "site's depth under the top": 0.0, "moment": 0.32}, {"part": "Al adatom", "height over the top": 0.63, "straight beneath": "no atom", "neighbours": {"Al": "1 at 2.61, 1 at 2.63, 1 at 2.71, 1 at 2.92", "Zr": "1 at 2.91"}}], "the parts' distances from each other, from an antisite's lattice site": [3.17]}}, {"form": 3, "energy, eV": {"r²SCAN": 0.54, "PBEsol": 0.55, "RPBE": 0.5}, "in r²SCAN": {"parts": [{"part": "Zr adatom", "height over the top": 0.86, "straight beneath": "no atom", "neighbours": {"Zr": "1 at 2.79", "Al": "2 at 2.86, 2 at 2.91"}, "moment": 0.76}]}}, {"form": 4, "energy, eV": {"r²SCAN": 0.63, "PBEsol": 0.53, "RPBE": 0.5}, "in r²SCAN": {"parts": [{"part": "Zr on Al's site", "site's depth under the top": 0.0}, {"part": "Al adatom", "height over the top": 0.86, "straight beneath": "no atom", "neighbours": {"Al": "1 at 2.71, 1 at 2.78, 1 at 2.96", "Zr": "1 at 2.83, 1 at 2.84"}}], "the parts' distances from each other, from an antisite's lattice site": [3.15]}}, {"form": 5, "energy, eV": {"r²SCAN": 0.96, "PBEsol": 1.0, "RPBE": 0.95}, "in r²SCAN": {"parts": [{"part": "Zr adatom", "height over the top": 0.93, "straight beneath": "Zr, 3.9 down", "neighbours": {"Al": "1 at 2.64, 2 at 2.73", "Zr": "2 at 3.33"}, "moment": 0.66}], "other atoms far off any site, with that distance": [["Al", 0.81]]}}, {"form": 6, "energy, eV": {"r²SCAN": 1.0, "PBEsol": 1.08, "RPBE": 1.03}, "in r²SCAN": {"parts": [{"part": "Zr on Al's site", "site's depth under the top": 0.9}, {"part": "Al adatom", "height over the top": -2.3, "straight beneath": "Zr, 3.5 down", "neighbours": {"Al": "1 at 2.50, 2 at 2.56, 1 at 2.60, 1 at 2.76", "Zr": "1 at 2.77, 1 at 2.79, 1 at 3.04, 1 at 3.09"}}], "the parts' distances from each other, from an antisite's lattice site": [2.01], "other atoms far off any site, with that distance": [["Al", 0.95], ["Zr", 0.9], ["Al", 0.61]]}}, {"form": 7, "energy, eV": {"r²SCAN": 1.55, "PBEsol": 1.5, "RPBE": 1.42}, "in r²SCAN": {"parts": [{"part": "Zr adatom", "height over the top": 1.74, "straight beneath": "no atom", "neighbours": {"Zr": "1 at 2.59", "Al": "2 at 2.81, 1 at 3.42"}, "moment": 1.25}]}}, {"form": 8, "energy, eV": {"r²SCAN": 1.57, "PBEsol": 1.57, "RPBE": 1.44}, "in r²SCAN": {"parts": [{"part": "Al vacancy", "site's depth under the top": 0.0}, {"part": "Al adatom", "height over the top": 0.86, "straight beneath": "no atom", "neighbours": {"Zr": "1 at 2.79, 1 at 2.82", "Al": "1 at 2.79, 1 at 2.81, 1 at 2.98"}}, {"part": "Zr adatom", "height over the top": 0.78, "straight beneath": "no atom", "neighbours": {"Al": "1 at 2.70, 2 at 2.82, 1 at 2.85, 1 at 2.89"}}], "the parts' distances from each other": [3.05, 2.94, 2.82]}}, {"form": 9, "energy, eV": {"r²SCAN": 1.67, "PBEsol": 1.68, "RPBE": 1.58}, "in r²SCAN": {"parts": [{"part": "Zr adatom", "height over the top": 1.71, "straight beneath": "Al, 2.5 down", "neighbours": {"Al": "1 at 2.52, 2 at 2.92"}, "moment": 1.04}]}}], "hops, with energies likewise": [{"hop": 1, "from form": 4, "to form": 2, "moves": ["Al goes 3.67 Å"], "saddle, eV": {"r²SCAN": 0.85, "PBEsol": 0.75, "RPBE": 0.72}}, {"hop": 2, "from form": 3, "to form": 1, "moves": ["Zr goes 2.84 Å"], "saddle, eV": {"r²SCAN": 0.82, "PBEsol": 0.83, "RPBE": 0.8}, "r²SCAN Vineyard prefactor from form 1, THz": 12.0}, {"hop": 3, "from form": 5, "to form": 6, "moves": ["Zr goes 2.04 Å", "Al goes 1.84 Å, from Al's site to off the sites"], "saddle, eV": {"r²SCAN": 1.27, "PBEsol": 1.29, "RPBE": 1.24}}, {"hop": 4, "from form": 3, "to form": 6, "moves": ["Zr goes 2.27 Å", "Al goes 1.98 Å, from Al's site to off the sites"], "saddle, eV": {"r²SCAN": 1.28, "PBEsol": 1.3, "RPBE": 1.26}}, {"hop": 5, "from form": 1, "to form": 8, "moves": ["Al goes 2.96 Å, from Al's site to off the sites"], "saddle, eV": {"r²SCAN": 1.61, "PBEsol": 1.59, "RPBE": 1.47}}, {"hop": 6, "from form": 4, "to form": 8, "moves": ["Zr goes 2.66 Å, from Al's site to off the sites"], "saddle, eV": {"r²SCAN": 1.69, "PBEsol": 1.63, "RPBE": 1.53}}, {"hop": 7, "from form": 9, "to form": 5, "moves": ["Zr goes 1.97 Å"], "saddle, eV": {"r²SCAN": 1.64, "PBEsol": 1.69, "RPBE": 1.59}}, {"hop": 8, "from form": 9, "to form": 7, "moves": ["Zr goes 2.84 Å"], "saddle, eV": {"r²SCAN": 1.68, "PBEsol": 1.74}}, {"hop": 9, "from form": 2, "to form": 7, "moves": ["Al goes 3.07 Å, from off the sites to Al's site", "Zr goes 2.79 Å, from Al's site to off the sites"], "saddle, eV": {"r²SCAN": 2.03, "PBEsol": 1.93, "RPBE": 1.83}, "r²SCAN Vineyard prefactor from form 1, THz": 120.0}], "directions": {"along [-110]": {"the hops in one period of r²SCAN's route, each in some orientation and sense": [2, 2], "limiting hop": {"r²SCAN": 2, "PBEsol": 2, "RPBE": 2}, "migration barrier, eV": {"r²SCAN": 0.82, "PBEsol": 0.83, "RPBE": 0.8, "spread": "0.04 eV, or 4% of their mean size"}, "activation energy, with its formation, eV": {"r²SCAN": 2.52, "PBEsol": 2.63, "RPBE": 2.4, "spread": "0.23 eV, or 9% of their mean size"}, "rates": {"r²SCAN unstable mode, i THz": 1.5, "r²SCAN Vineyard prefactor from form 1, in the fixed cell, THz": 12.0, "log10 of the passages over one such saddle each way, per second, over the number of defects in the lowest form": {"100 °C": {"r²SCAN": 1.9, "RPBE": 2.3}, "300 °C": {"r²SCAN": 5.8, "PBEsol": 5.7, "RPBE": 6.0, "spread": 0.3}, "400 °C": {"r²SCAN": 6.9, "PBEsol": 6.8, "RPBE": 7.1, "spread": 0.3}}}, "log10 of the defect's own diffusion coefficient at 300 °C, in cm²/s": {"r²SCAN": -9.0, "PBEsol": -9.1, "RPBE": -8.8}, "log10 of δD, in cm³/s": {"100 °C": {"r²SCAN": -44.2, "PBEsol": -45.7, "RPBE": -42.6, "spread": 3.1}, "300 °C": {"r²SCAN": -32.3, "PBEsol": -33.3, "RPBE": -31.3, "spread": 2.0}, "400 °C": {"r²SCAN": -29.0, "PBEsol": -29.8, "RPBE": -28.2}}, "limiting saddle, in r²SCAN": {"moving atoms": [{"element": "Zr", "off the straight line": 0.08, "neighbours": {"Al": "1 at 2.65, 1 at 2.72, 1 at 2.92", "Zr": "1 at 2.92"}, "Bader charge": 0.45, "moment": 0.96}], "structure": {"elements, in order": "Al18Zr6Al28Zr9", "positions": [[4.2444, 3.0913, 6.5], [7.0739, -5.9738, 6.5], [5.6591, -8.4691, 7.1694], [9.9035, -1.8829, 7.8441], [7.0739, -1.8829, 7.8441], [5.6591, -4.3618, 8.5188], [1.4148, 2.208, 9.1882], [4.2444, 2.208, 9.1882], [8.4887, -0.2872, 9.8576], [4.2444, -5.9738, 6.5], [7.0739, 3.0913, 6.5], [5.6591, 0.596, 7.1694], [4.2444, -1.8829, 7.8441], [1.4148, -1.8829, 7.8441], [5.6591, 4.7033, 8.5188], [7.0739, 2.208, 9.1882], [9.9035, 2.208, 9.1882], [2.8296, -0.2872, 9.8576], [2.8296, 0.7068, 7.2058], [8.4887, -4.4726, 8.4824], [5.6591, -0.1764, 9.894], [8.4887, 0.7068, 7.2058], [2.8296, -4.4726, 8.4824], [5.6591, 8.8887, 9.894], [7.0956, -2.7607, 10.511], [4.2314, 6.3097, 10.5123], [2.8249, 3.8417, 11.2198], [4.2233, 1.2893, 11.861], [1.3902, 1.2949, 11.9461], [5.6628, -1.1781, 12.5281], [4.245, 5.4733, 13.1638], [7.08, -3.6243, 13.1709], [5.674, -6.2172, 14.0771], [1.4974, 0.4807, 14.9085], [4.2863, 0.2904, 14.5066], [8.5212, -1.9645, 15.4144], [7.1307, -4.4662, 15.7306], [4.3083, 4.788, 15.813], [7.0818, 6.2995, 10.503], [4.2361, -2.7706, 10.5076], [8.4863, 3.8281, 11.2257], [9.8959, 1.3095, 11.937], [7.0506, 1.2987, 11.9692], [5.6431, 7.9401, 12.5292], [4.2683, -3.6285, 13.1467], [7.0639, 5.4327, 13.1527], [5.6814, 2.9087, 14.0361], [7.0734, 0.4625, 14.8872], [9.9481, 0.4674, 14.7936], [2.858, -1.9733, 15.4282], [7.1002, 4.6734, 15.7181], [4.2593, -4.4275, 15.6968], [5.656, -5.3915, 11.1685], [8.4831, -1.0394, 12.6027], [2.8793, 2.8, 13.8683], [5.7011, -2.0089, 15.2029], [5.6514, 3.6685, 11.1793], [2.8099, -1.0699, 12.5667], [8.5021, 2.8198, 13.8984], [5.7046, 7.1379, 15.1601], [4.1595, 2.1381, 16.403]]}}}, "across [-110]": {"the hops in one period of r²SCAN's route, each in some orientation and sense": [9, 8, 7, 3, 4, 2, 5, 6, 1], "limiting hop": {"r²SCAN": 9, "PBEsol": 9, "RPBE": 9}, "migration barrier, eV": {"r²SCAN": 2.03, "PBEsol": 1.93, "RPBE": 1.83, "spread": "0.20 eV, or 10% of their mean size"}, "activation energy, with its formation, eV": {"r²SCAN": 3.73, "PBEsol": 3.73, "RPBE": 3.44, "spread": "0.29 eV, or 8% of their mean size"}, "rates": {"r²SCAN unstable mode, i THz": 2.0, "r²SCAN Vineyard prefactor from form 1, in the fixed cell, THz": 120.0, "log10 of the passages over one such saddle each way, per second, over the number of defects in the lowest form": {"100 °C": {"r²SCAN": -13.3, "PBEsol": -12.0, "RPBE": -10.7, "spread": 2.6}, "300 °C": {"r²SCAN": -3.8, "PBEsol": -2.9, "RPBE": -2.0}, "400 °C": {"r²SCAN": -1.1, "PBEsol": -0.4, "RPBE": 0.4, "spread": 1.5}}}, "log10 of the defect's own diffusion coefficient at 300 °C, in cm²/s": {"r²SCAN": -17.6, "PBEsol": -16.7, "RPBE": -15.8}, "log10 of δD, in cm³/s": {"100 °C": {"r²SCAN": -58.5, "PBEsol": -58.5, "RPBE": -54.6, "spread": 3.9}, "300 °C": {"r²SCAN": -40.9, "PBEsol": -40.9, "RPBE": -38.4, "spread": 2.5}, "400 °C": {"r²SCAN": -36.0, "PBEsol": -36.1, "RPBE": -33.9, "spread": 2.2}}, "limiting saddle, in r²SCAN": {"moving atoms": [{"element": "Al", "off the straight line": 0.73, "neighbours": {"Al": "1 at 2.63, 1 at 2.77, 1 at 2.89, 1 at 3.18, 1 at 3.23", "Zr": "1 at 2.67, 1 at 2.74"}, "Bader charge": -0.3}, {"element": "Zr", "off the straight line": 0.82, "neighbours": {"Al": "1 at 2.67, 1 at 2.82, 1 at 3.08, 1 at 3.29", "Zr": "1 at 2.82"}, "Bader charge": 0.47, "moment": 1.13}], "structure": {"elements, in order": "Al18Zr6Al28Zr9", "positions": [[4.2444, 3.0913, 6.5], [7.0739, -5.9738, 6.5], [5.6591, -8.4691, 7.1694], [9.9035, -1.8829, 7.8441], [7.0739, -1.8829, 7.8441], [5.6591, -4.3618, 8.5188], [1.4148, 2.208, 9.1882], [4.2444, 2.208, 9.1882], [8.4887, -0.2872, 9.8576], [4.2444, -5.9738, 6.5], [7.0739, 3.0913, 6.5], [5.6591, 0.596, 7.1694], [4.2444, -1.8829, 7.8441], [1.4148, -1.8829, 7.8441], [5.6591, 4.7033, 8.5188], [7.0739, 2.208, 9.1882], [9.9035, 2.208, 9.1882], [2.8296, -0.2872, 9.8576], [2.8296, 0.7068, 7.2058], [8.4887, -4.4726, 8.4824], [5.6591, -0.1764, 9.894], [8.4887, 0.7068, 7.2058], [2.8296, -4.4726, 8.4824], [5.6591, 8.8887, 9.894], [7.0852, -2.7533, 10.5213], [4.2282, 6.2942, 10.5505], [2.8302, 3.8617, 11.1934], [4.2626, 1.2766, 11.8947], [1.3873, 1.273, 11.8964], [5.671, -1.1318, 12.5674], [4.2082, 5.3391, 13.4126], [7.0592, -3.6389, 13.1388], [5.6647, -6.1429, 14.1256], [1.3884, 0.49, 14.7665], [4.2668, 0.4414, 14.812], [8.5229, -1.8127, 15.4018], [7.3913, -4.381, 15.678], [4.1954, 3.4496, 15.9764], [7.0759, 6.3028, 10.5223], [4.2346, -2.7529, 10.5163], [8.4879, 3.8498, 11.2233], [9.9001, 1.3075, 11.948], [7.0893, 1.3003, 11.9278], [5.6582, 7.8936, 12.514], [4.2511, -3.6017, 13.1431], [7.07, 5.4642, 13.1797], [5.6778, 2.7629, 13.9117], [7.0539, 0.452, 14.785], [9.9102, 0.551, 14.7838], [2.8273, -1.9603, 15.4282], [6.816, 4.6406, 15.7435], [4.1512, -4.3936, 15.6998], [5.6578, -5.3897, 11.1732], [8.5023, -1.0626, 12.6043], [2.8009, 2.7288, 13.7287], [5.6554, 3.6807, 11.1686], [2.8312, -1.032, 12.6027], [8.4763, 2.8503, 13.8796], [5.6382, 7.1797, 15.1435], [10.054, -3.2832, 17.2581], [5.6828, -2.0158, 15.222]]}}}}, "for reference, copper's adatom on (111), calculated alike": {"migration barrier, eV": {"r²SCAN": 0.05, "PBEsol": 0.05, "RPBE": 0.05}, "activation energy, with its formation, eV": {"r²SCAN": 0.94, "PBEsol": 0.99, "RPBE": 0.75}}, "doubts": ["Some of these results are doubtful; see the notes after them."], "notes_on_the_results": {"doubts": ["Some of its structures, but not all, have moments on the slab's held underside, and their magnetism lowers them by up to 0.23 eV in r²SCAN. So that much of its energies' differences may not be the defect's own.", "The search found other magnetic states, lower by up to 0.23 eV in r²SCAN, 0.04 eV in PBEsol and 0.08 eV in RPBE. Their energies are used, but their structures weren't relaxed again. r²SCAN tends to overstate metals' magnetism."]}, "run_times": ["r²SCAN relaxation of the crystal, and its stresses in each functional, in the DFT code (8 atoms): 140 s on 16 vCPUs (AMD EPYC).", "r²SCAN relaxation of the clean face in the DFT code (30 atoms): 17 s on 16 vCPUs (AMD EPYC).", "r²SCAN relaxation (60 atoms): 24 s on 16 vCPUs (AMD EPYC).", "r²SCAN single point, with a search for lower electronic states, in the DFT code (60 atoms): 228 s on 16 vCPUs (AMD EPYC).", "PBEsol single point, with a search for lower electronic states, in the DFT code (60 atoms): 97 s on 16 vCPUs (AMD EPYC).", "RPBE single point, with a search for lower electronic states, in the DFT code (60 atoms): 96 s on 16 vCPUs (AMD EPYC).", "r²SCAN vibrations in the DFT code, 3 runs (60 to 61 atoms): 53 to 124 s each on one H200.", "search for forms and paths on a learned potential (61 atoms): 2,426 s on 16 vCPUs (AMD EPYC).", "r²SCAN single points on proposed structures in the DFT code, 6 runs (61 atoms): 7 to 29 s each on one H200.", "r²SCAN single points on proposed structures in the DFT code (61 atoms): 14 s on one H100.", "r²SCAN relaxation, 7 runs (61 atoms): 9 to 15 s each on one H200.", "r²SCAN relaxation, 2 runs (61 atoms): 11 s each on one H100.", "r²SCAN climbing-image elastic band in the DFT code, 13 runs (61 atoms): 17 to 46 s each on one H200.", "r²SCAN climbing-image elastic band in the DFT code (61 atoms): 25 s on one H100.", "r²SCAN single point, with a search for lower electronic states, in the DFT code, 17 runs (61 atoms): 20 to 33 s each on one H200.", "PBEsol single point, with a search for lower electronic states, in the DFT code, 17 runs (61 atoms): 11 to 21 s each on one H200.", "RPBE single point, with a search for lower electronic states, in the DFT code, 18 runs (61 atoms): 11 to 31 s each on one H200.", "r²SCAN single point, with a search for lower electronic states, in the DFT code (61 atoms): 23 s on one H100.", "PBEsol single point, with a search for lower electronic states, in the DFT code (61 atoms): 13 s on one H100.", "r²SCAN vibrations in the DFT code (61 atoms): 134 s on one H100."]}